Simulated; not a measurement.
{"formula": "Sn3Ge", "space_group": "P-4m2", "property": "band gap", "method": {"name": "HSE06, without phonons or spin–orbit coupling, but for the values that name the coupling", "program": "dft", "known_error": "In our tests HSE06 closed several narrow gaps, of up to 0.3 eV, and an optical one of 0.75 eV. A zero can also be false where the real crystal has a lower symmetry."}, "notes": ["The remaining notes are on the crystal's structure and ground state.", "r²SCAN puts grey tin, the reference for Sn, about 0.1 eV per atom too far below white tin, the metal (against the real difference in Mehl et al., arXiv:2010.07168). So a metal's formation energy can be about 0.1 eV too high for each Sn atom, as our fit to measured intermetallics also finds, with a wide scatter. That changes its energy above the hull only where elemental Sn is a competing phase."], "structure": {"cell": {"a": 4.486, "c": 6.37}, "sites": [["Sn", "1a", 0, 0, 0], ["Sn", "2g", 0, 0.5, 0.266], ["Ge", "1c", 0.5, 0.5, 0.5]], "relaxed_in": "r²SCAN", "starting_structure": "an ordered model of a disordered alloy, made by putting other elements into a structure from the Materials Project or the Crystallography Open Database and relaxing it with the learned potential PET-OMat"}, "values": {"band_gap_eV": 0.0, "band_gap_with_spin_orbit_eV": 0.0}, "ground_state": {"method": "r²SCAN", "program": "dft", "energy_above_hull_meV_per_atom": 40, "band_gap_eV": 0.0, "band_gap_with_spin_orbit_eV": 0.0, "magnetic_order": "none"}, "notes_on_the_results": {"notes": ["The valence and conduction bands overlap, by at least 0.06 eV.", "When HSE06 is made self-consistent with spin–orbit coupling, any gap is still under 0.05 eV."]}, "run_times": {"this_property": ["HSE06 single point with band energies (4 atoms, 108 k-points, bands at 1 k-point): 32 s on 16 vCPUs (AMD EPYC).", "HSE06+SOC single point with band energies (4 atoms, 108 k-points, bands at 1 k-point): 2.0 min on 16 vCPUs (AMD EPYC).", "Together these used 40 vCPU-minutes."]}}